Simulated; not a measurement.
{"material": "amorphous Si₆₇La₂₆Al₇ oxide", "family": "silicate glasses and oxynitrides", "design": {"base": "Si", "second": "Al", "second_percent": 7, "third": "La", "third_percent": 26, "fourth": null, "fourth_percent": 0, "nitrogen": 0}, "nominal_atomic_percent": {"Al": 2.47, "La": 9.17, "O": 64.73, "Si": 23.63}, "method": "One cell of this glass, which learned potentials quenched from the melt and DFT then relaxed. One cell's values scatter about the glass's. Springs kept the hot anions from pairing. So fast a quench leaves more disorder than a real glass has, and the composition may really crystallise or unmix. VASP then calculated the cells in r²SCAN+rVV10 at one k-point, without spin. A cell counts as relaxed if no force is over 0.15 eV/Å. A learned potential proposes how the ions follow a strain or a field, and directions in which it slides are pinned. That can leave one cell's modulus a fifth too high. The moduli are Voigt's averages, an upper bound. Neighbours are counted within 1.32 times the cation's usual distance to its three nearest anions, and their means are over the cations. The mean bond length averages each kind of bond's median. The formation energy is from the elements' crystals and molecules, whose runs had their own cutoff and k-meshes, with no correction. The electrons' responses are plain r²SCAN's. The spectrum is of independent electrons on a finer mesh, with the empty bands raised by HSE06's shift. Tauc's line is fitted where α is 30,000 to 200,000 per cm, and no gap is given where it ends well below the cells' lowest transitions. The index is at 633 nm, from ε∞ in a finite field, with that spectrum's dispersion.", "check_against_measurements": {"summary": "Against measurements on dense films and bulk glasses of oxides and oxynitrides, this method's mean error, and its root-mean-square error in a change, were: density 1% low and 5% (45 cases); Young's modulus 18% low and 21% (29 cases); index 1% high and 3% (34 cases); dielectric constant κ 3% low and 37% (76 cases); Tauc gap 13% low and 23% (31 cases, and 1 with no value). Over amorphous materials of all sorts, they were 1% high and 2% for 50 bond lengths, and 1% high and 13% for 53 coordination numbers. No formation energy or thermal conductivity was compared.", "properties": {"density": {"bar": "met", "least_change_taken_as_resolved": "12%"}, "Young's modulus": {"bar": "missed, with an error in a change of 21% (23% among films), against a bar of 11% and 64% for predicting no change", "least_change_taken_as_resolved": "26%"}, "refractive index": {"bar": "missed, with an error in a change of 4.1% among films, against a bar of 3.5% and 19% for predicting no change", "least_change_taken_as_resolved": "7%"}, "dielectric constant κ": {"bar": "missed, with an error in a change of 37% (45% among films), against a bar of 15% and 90% for predicting no change", "least_change_taken_as_resolved": "57%"}, "Tauc gap": {"bar": "missed, with an error in a change of 23%, against a bar of 9% and 39% for predicting no change", "least_change_taken_as_resolved": "26%"}, "mean bond length": {"bar": "missed, with an error in a change of 2.7% among films, against a bar of 2% and 22% for predicting no change", "least_change_taken_as_resolved": "4%"}, "mean coordination number": {"bar": "missed, with an error in a change of 13% (15% among films), against a bar of 10% and 69% for predicting no change", "least_change_taken_as_resolved": "17%"}}}, "atoms_in_the_cell": {"Al": 2, "La": 10, "O": 66, "Si": 24}, "density_g_per_cm3": 3.31, "youngs_modulus_gpa": 39.931, "mean_coordination": 4.583, "mean_bond_length_angstrom": 1.949, "formation_energy_ev_per_atom": -3.209, "static_dielectric_constant": 7.408, "refractive_index": 1.61, "tauc_gap_ev": 6.384, "bulk_modulus_gpa": 36.665, "shear_modulus_gpa": 15.143, "electronic_dielectric_constant": 2.555, "hse06_gap_between_levels_at_gamma_ev": 5.892, "failures": [], "structure_from_the_learned_potential": {"cubic_cell_side_angstrom": 11.666, "positions_angstrom": {"Al": [[0.968, 0.702, 4.889], [6.012, 9.035, 10.243]], "La": [[8.214, 1.08, 3.336], [10.378, 3.189, 6.772], [4.788, 7.018, 6.96], [1.59, 5.513, 5.18], [5.23, 10.259, 1.79], [8.183, 7.53, 3.94], [8.116, 3.978, 0.713], [9.749, 8.729, 9.604], [4.15, 0.808, 6.288], [8.039, 11.497, 6.912]], "O": [[2.621, 3.657, 4.41], [6.493, 4.167, 6.607], [9.606, 10.68, 2.818], [5.028, 8.764, 5.185], [9.897, 6.309, 3.362], [3.483, 6.895, 4.845], [10.738, 0.742, 10.392], [7.33, 5.714, 2.133], [11.624, 4.394, 3.353], [0.572, 9.418, 6.67], [3.363, 1.819, 10.54], [7.588, 9.59, 5.269], [0.254, 11.054, 4.061], [7.886, 8.903, 2.009], [7.208, 0.146, 1.381], [10.113, 2.199, 2.658], [2.884, 10.371, 7.608], [1.138, 1.785, 9.157], [9.997, 7.145, 11.194], [9.029, 4.999, 6.756], [5.266, 6.355, 10.024], [5.547, 7.29, 3.151], [0.152, 6.456, 1.554], [2.935, 6.753, 11.192], [5.744, 10.738, 6.642], [1.235, 0.347, 6.569], [2.417, 4.058, 9.371], [11.648, 2.212, 4.82], [8.212, 1.069, 10.755], [5.04, 8.387, 11.587], [4.074, 2.378, 2.631], [0.66, 4.452, 7.353], [6.571, 10.55, 10.845], [6.339, 1.55, 7.027], [1.506, 0.092, 11.169], [3.455, 2.103, 7.898], [6.933, 6.142, 8.131], [9.038, 10.396, 0.133], [0.673, 8.139, 11.204], [6.91, 6.514, 5.702], [7.36, 7.923, 9.919], [1.108, 6.314, 9.31], [2.441, 8.569, 9.354], [3.69, 10.899, 10.058], [3.826, 0.04, 0.878], [0.537, 10.867, 8.863], [3.619, 8.996, 2.924], [5.646, 2.499, 4.75], [0.016, 6.995, 5.808], [10.612, 8.789, 1.451], [10.073, 4.581, 1.245], [6.752, 2.785, 2.39], [4.944, 9.001, 8.794], [4.933, 5.9, 0.963], [7.637, 5.21, 10.549], [5.796, 11.097, 4.004], [5.152, 4.698, 3.284], [2.622, 1.031, 4.365], [8.961, 10.934, 9.016], [10.325, 9.053, 4.852], [9.354, 1.718, 8.297], [2.885, 5.817, 7.383], [9.949, 8.381, 7.408], [1.261, 2.273, 2.548], [9.594, 11.637, 5.176], [8.242, 2.392, 5.478]], "Si": [[11.161, 7.546, 0.545], [0.575, 0.474, 9.916], [10.42, 10.578, 4.265], [7.512, 5.442, 6.747], [11.502, 2.74, 3.238], [5.407, 3.1, 3.211], [1.246, 10.653, 7.401], [6.057, 10.052, 5.209], [3.5, 9.729, 8.992], [1.748, 5.135, 8.346], [9.337, 0.753, 9.584], [3.132, 0.329, 11.169], [11.037, 8.375, 6.212], [4.246, 7.975, 3.935], [10.788, 5.455, 2.37], [7.717, 11.402, 11.597], [6.742, 2.702, 5.996], [4.521, 6.849, 11.404], [2.651, 2.463, 9.215], [1.785, 7.414, 10.282], [9.24, 9.633, 1.589], [2.654, 2.397, 3.437], [6.903, 6.33, 9.748], [5.767, 5.876, 2.361]]}}, "structure_relaxed_by_dft": {"cubic_cell_side_angstrom": 11.676, "positions_angstrom": {"Al": [[0.974, 0.707, 4.895], [6.016, 9.029, 10.256]], "La": [[8.217, 1.09, 3.344], [10.369, 3.214, 6.783], [4.778, 7.026, 6.964], [1.592, 5.51, 5.182], [5.236, 10.265, 1.792], [8.19, 7.545, 3.945], [8.123, 4.007, 0.716], [9.746, 8.708, 9.606], [4.142, 0.793, 6.305], [8.042, 11.522, 6.914]], "O": [[2.633, 3.661, 4.404], [6.492, 4.176, 6.574], [9.602, 10.701, 2.826], [5.025, 8.779, 5.199], [9.883, 6.289, 3.357], [3.482, 6.901, 4.848], [10.758, 0.72, 10.405], [7.333, 5.732, 2.122], [11.632, 4.399, 3.365], [0.593, 9.412, 6.658], [3.375, 1.829, 10.529], [7.603, 9.592, 5.281], [0.254, 11.077, 4.058], [7.889, 8.915, 2.014], [7.221, 0.137, 1.389], [10.119, 2.198, 2.682], [2.897, 10.355, 7.607], [1.14, 1.777, 9.157], [9.988, 7.176, 11.241], [9.021, 5.018, 6.778], [5.258, 6.338, 10.06], [5.562, 7.303, 3.177], [0.151, 6.466, 1.57], [2.921, 6.763, 11.219], [5.753, 10.749, 6.651], [1.258, 0.33, 6.564], [2.409, 4.067, 9.376], [11.671, 2.219, 4.828], [8.225, 1.051, 10.758], [5.037, 8.394, 11.601], [4.076, 2.4, 2.61], [0.653, 4.466, 7.357], [6.586, 10.54, 10.859], [6.328, 1.555, 7.028], [1.532, 0.084, 11.17], [3.44, 2.127, 7.875], [6.887, 6.127, 8.135], [9.055, 10.407, 0.139], [0.66, 8.153, 11.222], [6.913, 6.544, 5.711], [7.351, 7.905, 9.929], [1.104, 6.332, 9.319], [2.443, 8.59, 9.387], [3.717, 10.922, 10.043], [3.868, 0.048, 0.857], [0.547, 10.867, 8.862], [3.623, 9.003, 2.926], [5.654, 2.483, 4.734], [0.011, 6.995, 5.787], [10.626, 8.804, 1.488], [10.115, 4.564, 1.233], [6.76, 2.794, 2.379], [4.953, 8.991, 8.804], [4.908, 5.919, 0.999], [7.656, 5.192, 10.526], [5.819, 11.096, 4.006], [5.176, 4.706, 3.306], [2.626, 1.04, 4.359], [8.983, 10.938, 9.006], [10.343, 9.065, 4.846], [9.367, 1.727, 8.317], [2.875, 5.844, 7.398], [9.975, 8.392, 7.407], [1.262, 2.284, 2.544], [9.604, 11.649, 5.187], [8.244, 2.378, 5.49]], "Si": [[11.169, 7.566, 0.571], [0.591, 0.463, 9.923], [10.43, 10.594, 4.266], [7.498, 5.454, 6.751], [11.516, 2.744, 3.246], [5.414, 3.104, 3.206], [1.26, 10.646, 7.401], [6.07, 10.057, 5.222], [3.513, 9.733, 9.002], [1.74, 5.148, 8.357], [9.359, 0.744, 9.593], [3.158, 0.339, 11.164], [11.058, 8.381, 6.205], [4.251, 7.989, 3.946], [10.795, 5.45, 2.37], [7.727, 11.403, 11.609], [6.735, 2.699, 5.991], [4.509, 6.854, 11.432], [2.649, 2.471, 9.209], [1.775, 7.43, 10.302], [9.248, 9.646, 1.598], [2.661, 2.402, 3.427], [6.888, 6.314, 9.754], [5.771, 5.891, 2.378]]}}, "run_times": ["melt and quench on the learned potential PET-MAD-S 1.6 (with VASP's single points, to correct its pressure), 6 runs (102 atoms): 6,879 to 8,539 s each on 4 vCPUs (AMD EPYC).", "r²SCAN+rVV10 relaxation in VASP, 6 runs (102 atoms): 316 to 727 s each on 16 vCPUs (AMD EPYC, Intel Xeon).", "r²SCAN response to a field in VASP, 4 runs (102 atoms): 2,074 to 3,772 s each on 16 vCPUs (AMD EPYC).", "r²SCAN+rVV10 force constants in VASP, 4 runs (102 atoms): 959 to 1,322 s each on 16 vCPUs (AMD EPYC).", "r²SCAN+rVV10 elastic constants in VASP, 6 runs (102 atoms): 945 to 2,403 s each on 16 vCPUs (AMD EPYC, Intel Xeon).", "HSE06 levels in VASP, 4 runs (102 atoms): 186 to 326 s each on 16 vCPUs (AMD EPYC, Intel Xeon).", "r²SCAN optical spectrum in VASP, 4 runs (102 atoms): 582 to 2,141 s each on 16 vCPUs (AMD EPYC, Intel Xeon).", "r²SCAN response to a field in VASP (again, by damped steps, as the Born charges had missed their sum rule) (102 atoms): 3,653 s on 16 vCPUs (Intel Xeon)."]}